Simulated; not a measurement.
{"formula": "Gd3Ru", "space_group": "Pnma", "property": "Mössbauer parameters", "of": {"nucleus": "99Ru"}, "method": {"name": "r²SCAN", "program": "dft", "known_error": "In our tests its isomer shifts missed 11 measured ones by 0.06 mm/s on average, of a range of 1.9."}, "notes": ["The parameters are for atoms at rest. Velocities are for the γ ray of 89.4 keV. The coupling is eQVzz, for the excited level's tabulated quadrupole moment Q of +231 mb (Stone, IAEA, INDC(NDS)-0833, 2021).", "The hyperfine field rests on the calculated magnetic order, leaves out its orbital and dipolar parts, which can be as large, and isn't given as a value. In our tests on two oxides, with parallel spins, it was 0.9 and 2.9 times the measured one.", "The isomer shift is against Ru metal, from the density at the nucleus by a straight line that is fitted to the measured shifts of 11 sites. Four of those are complex ions, which we calculated in salts of our own choice. We haven't compared this nucleus's calculated couplings with measured ones.", "Spin–orbit coupling is left out, which can move the gradients at and beside Gd. In our tests it moved some heavy elements' by next to nothing, and Bi's in Bi₂Se₃ by over half.", "The gradients are those of the magnetic state, whose order, uneven filling of the orbitals or slight distortion can give a site a gradient or an asymmetry that the structure's symmetry forbids.", "The remaining notes are on the crystal's structure and ground state.", "r²SCAN can give a metal moments that are too large, or that the real one lacks, and can choose the wrong order."], "caution": "The crystal's structure or ground state is in some doubt; see the notes after the results.", "structure": {"cell": {"a": 7.227, "b": 9.575, "c": 6.329}, "sites": [["Gd", "4c", 0.0453, 0.25, 0.1429], ["Gd", "8d", 0.1716, 0.0671, 0.6701], ["Ru", "4c", 0.3801, 0.25, 0.9461]], "relaxed_in": "r²SCAN", "starting_structure": "a calculated one from the Open Quantum Materials Database"}, "values": {"sites": {"Ru": {"isomer_shift_mm_per_s": 0.28, "quadrupole_coupling_mm_per_s": 0.46, "Vzz_1e21_V_per_m2": 5.9, "asymmetry": 0.73, "Vzz_axis": "at 19° to its shortest bond (to Gd)", "contact_hyperfine_field_T": null}}}, "ground_state": {"method": "r²SCAN", "program": "dft", "energy_above_hull_meV_per_atom": 0, "magnetic_order": "ferromagnetic", "kind_of_order_is_decided_in_this_method": false}, "notes_on_the_results": {"notes": ["At Ru the calculation gives a contact hyperfine field of −23.8 T, counted as positive along the crystal's net spin moment.", "By Löwdin's projections, Ru's d orbitals hold 7.57 electrons, and dxy + dx²−y² − (dxz + dyz)/2 − dz² is −0.03, with z along the axis of Vzz. These counts move charge from anions to cations, so they compare only between sites with like neighbours, and to about 0.03 electron. A positive imbalance makes Vzz more positive, but uneven p orbitals, which aren't counted, often outweigh it.", "The remaining notes are on the crystal's structure and ground state.", "The magnetic order is undecided, since the lowest states are too close to rank with confidence."]}, "run_times": {"this_property": ["r²SCAN single point with electric field gradients, 2 runs (16 atoms, spin-polarised): 81 s (200 k-points) and 2.5 min (448 k-points) on 16 vCPUs (AMD EPYC).", "r²SCAN single point (16 atoms, 200 k-points, spin-polarised): 1.7 min on 16 vCPUs (AMD EPYC).", "Together these used 88 vCPU-minutes."]}}